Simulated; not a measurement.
{"formula": "C14H13N3O6", "space_group": "P2_1", "property": "band gap", "method": {"name": "HSE06, without phonons or spin–orbit coupling, but for the values that name the coupling", "program": "dft", "known_error": ""}, "notes": ["Coordinates of k are in the reciprocal axes of the conventional cell."], "caution": "The crystal's structure or ground state is in some doubt; see the notes after the results.", "structure": {"cell": {"a": 10.051, "b": 6.241, "c": 11.417, "beta": 104.91}, "sites": [["C", "2a", 0.1024, -0.0362, 0.4891], ["C", "2a", 0.1372, 0.1319, 0.4227], ["C", "2a", 0.1554, 0.2266, 0.9615], ["C", "2a", 0.1608, 0.9512, 0.6135], ["C", "2a", 0.2062, 0.4248, 0.9399], ["C", "2a", 0.2119, 0.1077, 0.0648], ["C", "2a", 0.2259, 0.2936, 0.4802], ["C", "2a", 0.2498, 0.4843, 0.4082], ["C", "2a", 0.2523, 0.1091, 0.6712], ["C", "2a", 0.283, 0.2812, 0.6053], ["C", "2a", 0.3191, 0.5, 0.0268], ["C", "2a", 0.324, 0.1898, 0.1512], ["C", "2a", 0.3784, 0.3878, 0.132], ["C", "2a", 0.3884, 0.0608, 0.2635], ["H", "2a", 0.03, 0.8429, 0.4435], ["H", "2a", 0.0936, 0.1391, 0.3253], ["H", "2a", 0.1355, 0.8188, 0.6654], ["H", "2a", 0.1622, 0.5138, 0.858], ["H", "2a", 0.1701, 0.9533, 0.0795], ["H", "2a", 0.2039, 0.4598, 0.3118], ["H", "2a", 0.2018, 0.627, 0.4344], ["H", "2a", 0.2991, 0.0994, 0.7678], ["H", "2a", 0.3512, 0.4069, 0.6516], ["H", "2a", 0.4015, 0.6753, 0.3729], ["H", "2a", 0.4452, 0.4106, 0.392], ["H", "2a", 0.4482, 0.567, 0.5149], ["H", "2a", 0.4684, 0.4512, 0.196], ["O", "2a", 0.008, 0.9505, 0.8792], ["O", "2a", 0.0212, 0.7581, 0.212], ["O", "2a", 0.3293, 0.7966, 0.909], ["O", "2a", 0.3488, 0.8728, 0.2675], ["O", "2a", 0.4791, 0.1574, 0.344], ["O", "2a", 0.4858, 0.7618, 0.0781], ["N", "2a", 0.0388, 0.139, 0.8697], ["N", "2a", 0.3828, 0.7007, 1.0032], ["N", "2a", 0.3978, 0.5375, 0.4241]], "relaxed_in": "r²SCAN+rVV10", "starting_structure": "a measured one from the Crystallography Open Database"}, "values": {"band_gap_eV": 3.01, "gap_type": "direct", "valence_top_at": "zone-boundary point k = (0.5, 0, 0)", "conduction_bottom_at": "zone-boundary point k = (0.5, 0, 0)", "least_direct_gap_eV": 3.01, "band_gap_with_spin_orbit_eV": 3.01}, "ground_state": {"method": "r²SCAN+rVV10", "program": "dft", "energy_above_hull_meV_per_atom": 377, "band_gap_eV": 2.2, "magnetic_order": "none"}, "notes_on_the_results": {"notes": ["Spin–orbit coupling doesn't change the gap in r²SCAN on this structure, and so is taken not to change HSE06's.", "The remaining notes are on the crystal's structure and ground state.", "Its volume ends 9% smaller and its cell's a ends 8% shorter than in the measured structure from which it began. The calculation leaves out thermal and zero-point expansion."]}, "run_times": {"this_property": ["HSE06 single point with band energies (72 atoms, 18 k-points, bands at 6 k-points): 37 s on 32 vCPUs (AMD EPYC).", "r²SCAN single point, 2 runs (72 atoms): 13 s (18 k-points) and 37 s (60 k-points) on 16 vCPUs (Intel Xeon).", "r²SCAN single point with band energies, 2 runs (72 atoms, 18 k-points): 24 s (bands at 24 k-points) and 42 s (bands at 47 k-points) on 16 vCPUs.", "r²SCAN+SOC single point with band energies (72 atoms, 18 k-points, with a search for the band edges over many further k-points): 2.2 min on 16 vCPUs (AMD EPYC).", "Together these used 86 vCPU-minutes.", "Of these, the runs added for a study of the band edges with spin–orbit coupling (methods run: r²SCAN, r²SCAN+SOC) used 66 vCPU-minutes.", "A calculation may also rest on runs that weren't added for it."]}}